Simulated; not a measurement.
{"formula": "KAgHgSe2", "space_group": "C2/m", "property": "relaxed structure and formation energy", "method": {"name": "r²SCAN+rVV10", "program": "dft"}, "notes": ["A learned potential took the relaxation's first steps, and DFT finished it. No distortion of lower symmetry was looked for, except any that an order of spins or orbitals brings, so the crystal may be unstable against one.", "The values with spin–orbit coupling rest on a further run, with no atom moved. All the others leave it out.", "The hull is built from a list of measured and predicted phases of these elements, in the same method. Most of those were relaxed by a learned potential and then loosely by DFT, which in a few left the potential's cell as it was.", "In our tests the cohesive energies of 22 transition metals missed by 0.4 eV per atom on average, and a compound carries its elements' errors in proportion.", "A label such as Se1 counts that element's sites, in the structure's order.", "Our list of phases has no other structure of this formula, so none was compared.", "r²SCAN+rVV10 puts Cu's and Ag's filled d levels too high, so such a compound's gap is typically 0.6 to 1.1 eV too narrow, and can close."], "caution": "Some of these results are doubtful; see the notes after them.", "structure": {"cell": {"a": 15.399, "b": 4.31, "c": 8.432, "beta": 99.15}, "sites": [["K", "4i", 0.2371, 0, 0.2316], ["Ag", "4i", 0.0971, 0, 0.5639], ["Hg", "4i", 0.4814, 0, 0.2169], ["Se", "4i", 0.1126, 0, 0.8826], ["Se", "4i", 0.3717, 0, 0.5945]], "relaxed_in": "r²SCAN+rVV10", "before_relaxation": {"source": "a calculated one from the Alexandria database", "space_group": "C2/m", "cell": {"a": 15.935, "b": 4.398, "c": 9.33, "beta": 106.83}, "sites": [["K", "4i", 0.2111, 0, 0.2141], ["Ag", "4i", 0.12, 0, 0.5521], ["Hg", "4i", 0.4662, 0, 0.2521], ["Se", "4i", 0.1321, 0, 0.8421], ["Se", "4i", 0.3696, 0, 0.5983]]}}, "values": {"formation_energy_eV_per_atom": -0.583, "energy_above_hull_meV_per_atom": 37, "cohesive_energy_eV_per_atom": 2.63, "band_gap_eV": 0.42, "gap_is_direct": true, "least_direct_gap_eV": 0.42, "density_g_per_cm3": 6.08, "volume_Å3_per_atom": 27.63, "magnetic_order": "none", "formation_energy_with_spin_orbit_eV_per_atom": -0.587, "band_gap_with_spin_orbit_eV": 0.41, "least_direct_gap_with_spin_orbit_eV": 0.41, "dimensions_of_bonding": 3, "is_polar": false, "nearest_neighbours_Å": {"Hg–Se": 2.55, "Ag–Se": 2.62, "K–Se": 3.22}, "neighbours": {"K": "6 Se (2 at 3.22, 1 at 3.25 and 3 at 3.41 Å) [KSe₆ octahedron, angles 78 to 98°]", "Ag": "3 Se (2 at 2.62 and 1 at 2.66 Å), 1 Ag at 3.01 Å and 2 Hg at 3.20 Å", "Hg": "3 Se (1 at 2.55 and 2 at 2.66 Å) and 2 Ag at 3.20 Å [HgSe₃ trigonal plane]", "Se1": "2 Hg at 2.66 Å, 1 Ag at 2.66 Å and 3 K (1 at 3.25 and 2 at 3.41 Å)", "Se2": "1 Hg at 2.55 Å, 2 Ag at 2.62 Å and 3 K (2 at 3.22 and 1 at 3.41 Å)"}, "shortest_distances_of_other_pairs_Å": {"K–Ag": 3.57, "K–Hg": 3.78, "Hg–Hg": 3.79}, "lowest_mixture_of_other_formulas": [{"formula": "K2Hg3Se4", "space_group": "Pbcn", "share_of_atoms": 0.6, "formation_energy_eV_per_atom": -0.702, "structure_is_from": "the Materials Project"}, {"formula": "KAg3Se2", "space_group": "C2/m", "share_of_atoms": 0.4, "formation_energy_eV_per_atom": -0.496, "structure_is_from": "the Materials Project"}], "energy_above_that_mixture_meV_per_atom": 37}, "notes_on_the_results": {"notes": ["With a gap as narrow as this crystal's, r²SCAN+rVV10 can put the wrong valley lowest, as it does in Ge.", "The crystal's relaxation moved far from the starting structure.", "Through its 3 Se, Ag shares corners with 2 Ag (Ag–Se–Ag 111°) and 4 Hg. Through its 3 Se, Hg shares corners with 4 Ag and 2 Hg (Hg–Se–Hg 108°). That count leaves out K.", "The formation energy is relative to bcc K, fcc Ag, solid Hg and trigonal Se.", "No moments survive from a start with parallel spins.", "The band gap is direct, at Γ.", "Spin–orbit coupling changes the gap by at most a third, and on average narrows the direct gaps by under a third of the least one, so the bands are taken not to be inverted by it."], "on_the_method": {"known_error": "On compounds with a large volume per atom in our tests, it missed measured formation enthalpies by 0.06 eV per atom and volumes by 1.7% on average. Its competing phases and elements may have used any of our builds. Put on one zero, their energies agreed within 0.13 meV per atom in nine of ten, but about one magnetic run in fifty ended in another state."}}, "run_times": {"relaxation_and_ground_state": ["The learned potential PET-MAD, first guess at the structure, which DFT may not use (10 atoms): 20 s on 4 vCPUs (Intel Xeon).", "r²SCAN+rVV10 single point, 2 runs (10 atoms): 20 s (48 k-points) and 29 s (36 k-points, spin-polarised) on 4 vCPUs (Intel Xeon).", "r²SCAN+rVV10 single point, 2 runs (10 atoms): 11 s (144 k-points) and 17 s (192 k-points) on 16 vCPUs (Intel Xeon).", "r²SCAN+rVV10 relaxation, 2 runs (10 atoms): 14 s (80 k-points, 2 steps) and 32 s (60 k-points, 11 steps) on 16 vCPUs (Intel Xeon).", "r²SCAN+rVV10 single point with band energies (10 atoms, 80 k-points, bands at 138 k-points): 24 s on 16 vCPUs (Intel Xeon).", "r²SCAN+rVV10 single point with band energies (10 atoms, 80 k-points, bands at 23 k-points): 29 s on 4 vCPUs (Intel Xeon).", "r²SCAN+rVV10+SOC single point with band energies, 2 runs (10 atoms, 48 k-points): 24 s (bands at 9 k-points) and 29 s (with a search for the band edges over many further k-points) on 16 vCPUs (Intel Xeon).", "Together these used 47 vCPU-minutes."]}}